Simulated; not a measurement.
{"formula": "SiO2", "space_group": "C2/c", "property": "lattice thermal conductivity", "of": {"temperature_K": 300}, "method": {"name": "the phonons' Boltzmann equation with three-phonon, four-phonon and isotope scattering, and wave-like tunnelling between branches, on forces from r²SCAN", "program": "The DFT code, phono3py 4.13 and FourPhonon 1.3, with our own scripts for the force constants", "known_error": "In our test of r²SCAN near 300 K on 44 crystals that are bonded in three dimensions, it lay typically 13% above single crystals' measured values and 50% above polycrystals', and one in ten was off by a factor of 2."}, "notes": ["The conductivity is a mean over directions, for the perfect lattice as it is at 0 K, whether or not that survives to this temperature.", "The force constants were fitted to the forces in 70 randomly displaced supercells, with Born charges found by perturbation theory with r²SCAN.", "The strongest bonds set the cubic forces' share, which says little of a loosely held atom.", "The carriers' medians are weighted by the heat that each mode carries, and that of the free path needn't be the product of the other two. These medians follow whichever modes still carry the heat, so more scattering can raise them.", "Branches are counted from the lowest at each wavevector.", "The phonons' mesh has 294 wavevectors, and a listed mode's share of the heat is that of all its equivalent wavevectors together. The modes nearest Γ also stand for the longer waves that the mesh misses, so their shares, and those of the lowest frequencies, depend on the mesh. The four-phonon rates are sampled at random, so the lifetime and share of a mode that is scattered mostly that way can be far off.", "Tunnelling between branches is in the conductivity, and is left out of the shares of the heat and of the medians.", "The grains' walls are taken to scatter every phonon. The values by axis within one grain have the bulk crystal's tunnelling.", "An element's sites are numbered in the order in which the structure lists them.", "Wavevectors q are in the reciprocal axes of the conventional cell.", "The remaining notes are on the crystal's structure and ground state.", "The measured crystal that matches it was made under high pressure, and may be only metastable at normal pressure.", "A real form can lie above another if it is made at high pressure or temperature. DFT can also misrank two forms, as r²SCAN puts rutile above anatase, and hcp Co above bcc.", "The gap in r²SCAN is typically 20 to 30% too narrow, by our tests."], "caution": "The crystal's structure or ground state is in some doubt; see the notes after the results.", "structure": {"cell": {"a": 7.148, "b": 12.396, "c": 7.134, "beta": 119.56}, "sites": [["Si", "8f", 0.1822, 0.1415, 0.0725], ["Si", "8f", 0.216, 0.4081, 0.4588], ["O", "4c", 0.25, 0.25, 0], ["O", "4e", 0, 0.3659, 0.25], ["O", "8f", 0.0759, 0.1261, 0.5606], ["O", "8f", 0.209, 0.4617, 0.977], ["O", "8f", 0.2343, 0.3536, 0.6721]], "relaxed_in": "r²SCAN", "starting_structure": "a measured one from the Crystallography Open Database"}, "values": {"conductivity_W_per_m_K": 8.7, "conductivity_by_axis_W_per_m_K": {"a": 9.1, "b": 6.6, "c": 9.0}, "principal_conductivities_W_per_m_K": [6.6, 8.4, 11], "isotopically_pure_conductivity_W_per_m_K": 8.7, "conductivity_in_100_nm_grains_W_per_m_K": 5.9, "conductivity_by_axis_within_one_100_nm_grain_W_per_m_K": {"a": 6.3, "b": 4.5, "c": 6.3}, "frequency_below_which_heat_is_carried_in_100_nm_grains_cm-1": {"50%": 123, "90%": 404}, "percent_of_heat_by_the_lowest_three_branches_in_100_nm_grains": 46, "lattice_thermal_diffusivity_mm2_per_s": 4.1, "isochoric_heat_capacity_MJ_per_m3_K": 2.14, "heat_carriers": {"median_free_path_nm": 35, "median_speed_km_per_s": 3.7, "median_lifetime_ps": 9.6, "percent_of_heat_capacity_that_carries_half_the_heat": 1.0}, "frequency_below_which_heat_is_carried_cm-1": {"50%": 79, "90%": 324}, "percent_of_heat_by_frequency_cm-1": {"0 to 50": 21, "50 to 100": 39, "100 to 150": 11, "150 to 200": 8, "200 to 250": 6, "250 to 300": 4, "300 to 350": 2, "350 to 400": 2, "400 to 450": 1, "450 to 500": 1, "over 500": 5}, "percent_of_heat_by_branch": {"1": 27, "2": 23, "3": 12, "4": 3, "5": 1, "6": 2, "7 to 72": 33}, "modes_that_carry_the_most_heat": [{"branch": 3, "at": "q = (1/7, 0, 0)", "equivalent_wavevectors": 2, "frequency_cm-1": 70, "speed_km_per_s": 8.9, "lifetime_ps": 22, "percent_of_heat": 3.5}, {"branch": 2, "at": "q = (0, 1/3, 1/7)", "equivalent_wavevectors": 4, "frequency_cm-1": 67, "speed_km_per_s": 5.9, "lifetime_ps": 18, "percent_of_heat": 2.6}, {"branch": 1, "at": "q = (0, 1/3, 0)", "equivalent_wavevectors": 2, "frequency_cm-1": 36, "speed_km_per_s": 3.9, "lifetime_ps": 58, "percent_of_heat": 2.5}, {"branch": 1, "at": "q = (1/7, 0, 0)", "equivalent_wavevectors": 2, "frequency_cm-1": 33, "speed_km_per_s": 4.2, "lifetime_ps": 63, "percent_of_heat": 2.3}, {"branch": 1, "at": "q = (1/7, 1/3, −1/7)", "equivalent_wavevectors": 4, "frequency_cm-1": 48, "speed_km_per_s": 4.0, "lifetime_ps": 31, "percent_of_heat": 2.1}, {"branch": 1, "at": "q = (0, 0, 1/7)", "equivalent_wavevectors": 2, "frequency_cm-1": 33, "speed_km_per_s": 4.4, "lifetime_ps": 52, "percent_of_heat": 2.1}, {"branch": 2, "at": "q = (0, 0, 1/7)", "equivalent_wavevectors": 2, "frequency_cm-1": 36, "speed_km_per_s": 4.6, "lifetime_ps": 48, "percent_of_heat": 2.1}, {"branch": 2, "at": "q = (1/7, 0, 0)", "equivalent_wavevectors": 2, "frequency_cm-1": 33, "speed_km_per_s": 4.1, "lifetime_ps": 59, "percent_of_heat": 2.1}], "heat_capacity_weighted_anharmonic_linewidth_percent_of_frequency": 1.2, "cubic_forces_at_classical_thermal_displacements_percent_of_harmonic": 13, "four_phonon_percent_of_heat_carrying_phonons_scattering": 18, "tunnelling_percent_of_conductivity": 7}, "measured": ["Measured on SiO2 (amorphous, fused silica): thermal conductivity 1.4 W/(m K) (bulk).", "Measured on SiO2 (α): thermal conductivity 6.8 W/(m K) (in the basal plane, 300 K).", "Measured on SiO2 (quartz, P3121): thermal conductivity 0.104 W/(cm K) (single crystal, along c, 300 K, recommended values, high purity).", "Measured on SiO2 (quartz, P3121): thermal conductivity 6.69 W/(m K) (single crystal, in the basal plane, approximate value).", "Measured on SiO2 (hexagonal): thermal conductivity 13 W/(m K) (along c, 298 K).", "Measured on SiO2 (amorphous, fused silica (transparent)): thermal conductivity 1.38 W/(m K).", "Measured on SiO2 (quartz, P3121): thermal conductivity 7.44 W/(m K) (single crystal, in the basal plane, 255.4 K).", "Measured on SiO2 (phase not stated): thermal conductivity 10.7 W/(m K) (along c, crystalline)."], "ground_state": {"method": "r²SCAN", "program": "dft", "energy_above_hull_meV_per_atom": 14, "magnetic_order": "none"}, "notes_on_the_results": {"notes": ["The direction of the lowest principal value lies along b.", "The conductivity would be 27% higher without four-phonon scattering, and unchanged in the relaxation-time approximation.", "Our own correction for the longest sound waves, which phono3py's mesh samples poorly, gives 13% of the conductivity.", "Tunnelling isn't calculated again for the mean values without four-phonon scattering, with one isotope of each element and in grains, but is held at 0.61 W/(m K).", "By the fitted force constants, the lowest optical mode at Γ is 80 cm⁻¹, with 78% of its kinetic energy on O (33% on O5 and 23% on O4) and 22% on Si (20% on Si1); and the lowest mode of the waves that double the cell, at q = (1/2, 1/2, 1/2), is 67 cm⁻¹, with 57% of its kinetic energy on O (19% on O5 and 12% on O3) and 43% on Si (23% on Si1 and 20% on Si2).", "A separate calculation of its harmonic spectrum, by frozen waves, found no imaginary mode at its own wavevectors.", "The remaining notes are on the crystal's structure and ground state.", "The crystal lies 14 meV per atom above another structure of this formula, a measured one (COD 9005017) in space group P3_221."]}, "run_times": {"this_property": ["Drawing of randomly displaced supercells: 3 s on 4 vCPUs (Intel Xeon).", "r²SCAN single point, 66 runs: from 7 s (72 atoms, 4 k-points) to 2.1 min (120 atoms, 4 k-points) on 4 vCPUs, summing to 30 min.", "r²SCAN single point, 8 runs: from 6 s (120 atoms, 2 k-points) to 26 s (120 atoms, 4 k-points) on 16 vCPUs, summing to 1.9 min.", "r²SCAN DFPT permittivity and Born charges with their ground state (24 atoms, 40 k-points, further k-points of its own for the field's response): 45 s on 4 vCPUs (Intel Xeon Platinum 8259CL).", "phono3py and FourPhonon, phonon Boltzmann transport with three-phonon scattering and randomly sampled four-phonon processes, after a fit of force constants to given forces (24 atoms, 294 three-phonon q-points): 11 min on 16 vCPUs (AMD EPYC).", "Together these used 5.5 vCPU-hours."]}}